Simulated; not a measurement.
{"formula": "Ca3Ni2As4", "space_group": "C2/m", "property": "electric field gradients and quadrupole couplings", "method": {"name": "r²SCAN", "program": "our DFT code", "known_error": "In our tests on 74 crystals, 83 quadrupole couplings of various elements lay typically 10% from the measured ones, and within 25% four times in five, though small ones can be far off."}, "notes": ["The gradients are for atoms at rest. Vzz is the tensor's principal value of largest size. A coupling is the size of eQVzz/h, for the isotope's tabulated quadrupole moment Q (Stone, IAEA, INDC(NDS)-0833, 2021). A site's number counts its element's sites in the structure's order.", "The gradient at Ni is less sure than the known error says. In our repeats of gradients over 0.3 × 10²¹ V/m² that passed our other checks, our DFT code's and VASP's sizes differed by over a quarter at 17 of 48 sites of Ni and 12 of 44 of Ir, against 4% of all others."], "caution": "Some of these results are doubtful; see the notes after them.", "values": {"sites": {"Ca1": {"Vzz_1e21_V_per_m2": -1.61, "asymmetry": 0.88, "isotope": "43Ca", "quadrupole_coupling_size_MHz": 1.59, "highest_NQR_line_MHz": 0.312}, "Ca2": {"Vzz_1e21_V_per_m2": -1.14, "asymmetry": 0.4, "isotope": "43Ca", "quadrupole_coupling_size_MHz": 1.12, "highest_NQR_line_MHz": 0.237}, "Ni": {"Vzz_1e21_V_per_m2": 1.74, "asymmetry": 0.6, "isotope": "61Ni", "quadrupole_coupling_size_MHz": 6.81, "highest_NQR_line_MHz": 3.6}, "As1": {"Vzz_1e21_V_per_m2": 20.5, "asymmetry": 0.13, "Vzz_axis": "at 66° to its shortest bond (to Ni)", "isotope": "75As", "quadrupole_coupling_size_MHz": 154, "highest_NQR_line_MHz": 77.4}, "As2": {"Vzz_1e21_V_per_m2": 23.7, "asymmetry": 0.41, "Vzz_axis": "along b", "isotope": "75As", "quadrupole_coupling_size_MHz": 178, "highest_NQR_line_MHz": 91.6}}}, "structure": {"cell": {"a": 10.886, "b": 4.179, "c": 8.08, "beta": 98.5}, "sites": [["Ca", "2a", 0, 0, 0], ["Ca", "4i", 0.3415, 0, 0.3379], ["Ni", "4i", 0.3916, 0, 0.7158], ["As", "4i", 0.0653, 0, 0.3772], ["As", "4i", 0.283, 0, 0.9295]], "relaxed_in": "r²SCAN", "starting_structure": "a calculated one from the Alexandria database"}, "ground_state": {"method": "r²SCAN", "program": "our DFT code", "energy_above_hull_meV_per_atom": 78, "magnetic_order": "none"}, "notes_on_the_results": {"notes": ["By Löwdin's projections, As1's p orbital along the axis of Vzz holds 1.08 electrons, and the two across it 1.44 each on average; As2's p orbital along the axis of Vzz holds 0.99 electrons, and the two across it 1.37 each on average. These counts move charge from anions to cations, so they compare only between sites with like neighbours, and to about 0.03 electron. In our tests such counts followed large changes of a gradient, but not always those of about 10%.", "At Ca1, Ca2 and Ni, a coarser mesh of k-points may change the gradient by up to a quarter, or by 0.04 × 10²¹ V/m² where it is small.", "Where the asymmetry is near 1, Vzz's sign and axis say little."]}, "run_times": {"this_property": ["Our DFT code, r²SCAN single point with electric field gradients, 2 runs (9 atoms): 29 s (1,080 k-points) and 64 s (2,430 k-points) on 16 vCPUs (Intel Xeon).", "Our DFT code, r²SCAN single point (9 atoms, 480 k-points): 28 s on 16 vCPUs (Intel Xeon).", "Together these used 32 vCPU-minutes."]}}